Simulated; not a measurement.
{"material": "amorphous Si₀.₇Y₀.₃O₁.₃₅N₀.₃₄ on GaN", "family": "amorphous insulators on GaN and silicon carbide", "design": {"channel": "GaN", "host": "Si", "guest": "Y", "share": 0.3, "nitrogen": 0.2}, "what": "one periodic stack of amorphous Si₀.₇Y₀.₃O₁.₃₅N₀.₃₄ and GaN(0001), with two interfaces", "formula": "Ga120Y13H18N137O65Si31", "method": "Quenched from the melt with the learned potential PET-MAD, and partly relaxed in r²SCAN with the channel's inner planes held. The barriers use this stack's line-up, HSE06 edges for the channel, and dielectric-dependent PBE0 edges for the vibrating glass. The channel is two mirrored halves, whose backs are capped with hydrogen and face each other across a gap.", "check_against_measurements": {"summary": "Barriers for holes were compared with 18 photoemission values from three groups, mostly of simple oxides on GaN. A change of insulator within one group's values was 0.63 eV off, against 1.03 eV for predicting no change, but among the metal oxides alone it was hardly better than predicting no change. Barriers for electrons failed the same check (1.6 eV off, no better than no change), and oxynitrides, the interface's own dipole and the other properties are unchecked.", "properties": {"barrier for holes": {"bar": "missed, with an error in a change of 0.63 eV, where 0.5 was allowed and predicting no change gives 1.03", "least_change_taken_as_resolved": "0.65 eV"}}, "failed": {"barrier for electrons": "an error in a change of 1.63 eV, against a bar of 0.50 and 1.60 for predicting no change"}}, "known_limit": "Against 12 measured cases on GaN and SiC, ten of this method's conduction edges were within about 0.8 eV, as often high as low. MgO's was about 3 eV too low, and that of an oxide of Al and Ti 1.5 eV too high. So a change in the barrier for electrons between insulators was no better than predicting none.", "caveats": ["By our own rule, a cell is partly crystallised if its cations' strongest Bragg peak is over half a perfect crystal's. Glassy ones have 0.15 to 0.4 of it, and some lie between.", "The hybrid's gaps of these glasses can miss those of real films by about 2 eV either way. Silica's is 9.9 eV against a measured 8.9 (Afanas'ev and Stesmans, 2000), and MgO's barriers on GaN are 2.3 eV for holes and 0.1 for electrons, against a measured 1.2 and 2.8 (Supardan and colleagues, 2019)."], "against_photoemission": "This very pair wasn't compared. In the check's SiO₂ on GaN, the barrier for holes is within 0.1 eV of the median of 2 series of measurements (whose values span 1.2 eV). Nitrogen moves the valence edge, and this design may miss by another amount.", "quench_ps": 13.8, "partly_crystallised": false, "strongest_bragg_peak_of_the_cations": 0.206, "barriers_ev": {"electrons": 2.715, "holes": 0.352}, "r2scan_gap_at_one_k_point_ev": 1.313, "largest_force_left_ev_angstrom": 0.039, "structure_from_learned_potential": {"lattice_angstrom": [[9.567, 5.524, 0.0], [-9.567, 5.524, 0.0], [0.0, 0.0, 46.162]], "sites_fractional": [["Ga", 0.9973, 0.5025, 0.6031], ["Ga", 0.1695, 0.8362, 0.6093], ["Ga", 0.9928, 0.9978, 0.612], ["Ga", 0.1683, 0.3379, 0.604], ["Ga", 0.3355, 0.6685, 0.6069], ["Ga", 0.3174, 0.1556, 0.6086], ["Ga", 0.5031, 0.4933, 0.6131], ["Ga", 0.6654, 0.8359, 0.6075], ["Ga", 0.4934, 0.9958, 0.6007], ["Ga", 0.6579, 0.3275, 0.6094], ["Ga", 0.8372, 0.6684, 0.6063], ["Ga", 0.8387, 0.1717, 0.6059], ["N", 0.1672, 0.667, 0.593], ["N", 0.3259, 0.999, 0.5918], ["N", 0.1569, 0.1652, 0.5942], ["N", 0.3421, 0.5032, 0.5949], ["N", 0.5002, 0.83, 0.5916], ["N", 0.4911, 0.3246, 0.5956], ["N", 0.6654, 0.6646, 0.5962], ["N", 0.8337, 0.0027, 0.594], ["N", 0.6678, 0.1675, 0.5946], ["N", 0.8241, 0.4925, 0.5935], ["N", 0.0034, 0.8391, 0.5945], ["N", 0.9999, 0.337, 0.5918], ["Ga", 0.1678, 0.6681, 0.551], ["Ga", 0.3304, 0.9998, 0.5504], ["Ga", 0.1647, 0.165, 0.5518], ["Ga", 0.3363, 0.5013, 0.552], ["Ga", 0.5005, 0.8317, 0.5502], ["Ga", 0.4982, 0.3322, 0.5526], ["Ga", 0.6655, 0.6656, 0.5526], ["Ga", 0.8345, 0.0, 0.5517], ["Ga", 0.6681, 0.1684, 0.5512], ["Ga", 0.8311, 0.4986, 0.551], ["Ga", 0.0016, 0.8356, 0.5522], ["Ga", 0.0, 0.3335, 0.55], ["N", 0.0, 0.5, 0.5377], ["N", 0.1667, 0.8333, 0.5377], ["N", 0.0, 0.0, 0.5377], ["N", 0.1667, 0.3333, 0.5377], ["N", 0.3333, 0.6667, 0.5377], ["N", 0.3333, 0.1667, 0.5377], ["N", 0.5, 0.5, 0.5377], ["N", 0.6667, 0.8333, 0.5377], ["N", 0.5, 0.0, 0.5377], ["N", 0.6667, 0.3333, 0.5377], ["N", 0.8333, 0.6667, 0.5377], ["N", 0.8333, 0.1667, 0.5377], ["Ga", 0.0, 0.5, 0.4953], ["Ga", 0.1667, 0.8333, 0.4953], ["Ga", 0.0, 0.0, 0.4953], ["Ga", 0.1667, 0.3333, 0.4953], ["Ga", 0.3333, 0.6667, 0.4953], ["Ga", 0.3333, 0.1667, 0.4953], ["Ga", 0.5, 0.5, 0.4953], ["Ga", 0.6667, 0.8333, 0.4953], ["Ga", 0.5, 0.0, 0.4953], ["Ga", 0.6667, 0.3333, 0.4953], ["Ga", 0.8333, 0.6667, 0.4953], ["Ga", 0.8333, 0.1667, 0.4953], ["N", 0.1667, 0.6667, 0.4814], ["N", 0.3333, 1.0, 0.4814], ["N", 0.1667, 0.1667, 0.4814], ["N", 0.3333, 0.5, 0.4814], ["N", 0.5, 0.8333, 0.4814], ["N", 0.5, 0.3333, 0.4814], ["N", 0.6667, 0.6667, 0.4814], ["N", 0.8333, 1.0, 0.4814], ["N", 0.6667, 0.1667, 0.4814], ["N", 0.8333, 0.5, 0.4814], ["N", 0.0, 0.8333, 0.4814], ["N", 1.0, 0.3333, 0.4814], ["Ga", 0.1667, 0.6667, 0.439], ["Ga", 0.3333, 1.0, 0.439], ["Ga", 0.1667, 0.1667, 0.439], ["Ga", 0.3333, 0.5, 0.439], ["Ga", 0.5, 0.8333, 0.439], ["Ga", 0.5, 0.3333, 0.439], ["Ga", 0.6667, 0.6667, 0.439], ["Ga", 0.8333, 1.0, 0.439], ["Ga", 0.6667, 0.1667, 0.439], ["Ga", 0.8333, 0.5, 0.439], ["Ga", 0.0, 0.8333, 0.439], ["Ga", 1.0, 0.3333, 0.439], ["N", 0.0, 0.5, 0.4252], ["N", 0.1667, 0.8333, 0.4252], ["N", 0.0, 0.0, 0.4252], ["N", 0.1667, 0.3333, 0.4252], ["N", 0.3333, 0.6667, 0.4252], ["N", 0.3333, 0.1667, 0.4252], ["N", 0.5, 0.5, 0.4252], ["N", 0.6667, 0.8333, 0.4252], ["N", 0.5, 0.0, 0.4252], ["N", 0.6667, 0.3333, 0.4252], ["N", 0.8333, 0.6667, 0.4252], ["N", 0.8333, 0.1667, 0.4252], ["Ga", 0.0, 0.5, 0.3828], ["Ga", 0.1667, 0.8333, 0.3828], ["Ga", 0.0, 0.0, 0.3828], ["Ga", 0.1667, 0.3333, 0.3828], ["Ga", 0.3333, 0.6667, 0.3828], ["Ga", 0.3333, 0.1667, 0.3828], ["Ga", 0.5, 0.5, 0.3828], ["Ga", 0.6667, 0.8333, 0.3828], ["Ga", 0.5, 0.0, 0.3828], ["Ga", 0.6667, 0.3333, 0.3828], ["Ga", 0.8333, 0.6667, 0.3828], ["Ga", 0.8333, 0.1667, 0.3828], ["N", 0.1667, 0.6667, 0.3689], ["N", 0.3333, 1.0, 0.3689], ["N", 0.1667, 0.1667, 0.3689], ["N", 0.3333, 0.5, 0.3689], ["N", 0.5, 0.8333, 0.3689], ["N", 0.5, 0.3333, 0.3689], ["N", 0.6667, 0.6667, 0.3689], ["N", 0.8333, 1.0, 0.3689], ["N", 0.6667, 0.1667, 0.3689], ["N", 0.8333, 0.5, 0.3689], ["N", 0.0, 0.8333, 0.3689], ["N", 1.0, 0.3333, 0.3689], ["H", 0.3333, 1.0, 0.3468], ["H", 0.1667, 0.1667, 0.3468], ["H", 0.3333, 0.5, 0.3468], ["H", 0.5, 0.8333, 0.3468], ["H", 0.6667, 0.6667, 0.3468], ["H", 0.6667, 0.1667, 0.3468], ["H", 0.8333, 0.5, 0.3468], ["H", 0.0, 0.8333, 0.3468], ["H", 1.0, 0.3333, 0.3468], ["Ga", 0.0055, 0.5088, 0.9978], ["Ga", 0.1691, 0.8307, 0.0057], ["Ga", 0.0002, 0.0009, 0.0012], ["Ga", 0.1675, 0.3335, 0.0007], ["Ga", 0.34, 0.6674, 0.9993], ["Ga", 0.3374, 0.1683, 0.0004], ["Ga", 0.506, 0.5004, 0.9965], ["Ga", 0.6719, 0.8344, 0.0006], ["Ga", 0.5032, 0.9959, 0.9984], ["Ga", 0.6686, 0.3365, 0.0002], ["Ga", 0.8322, 0.6639, 0.0019], ["Ga", 0.8374, 0.1674, 0.0012], ["N", 0.1754, 0.6678, 0.0147], ["N", 0.3372, 0.9984, 0.0133], ["N", 0.1703, 0.1678, 0.0143], ["N", 0.3375, 0.499, 0.0122], ["N", 0.5023, 0.833, 0.0145], ["N", 0.5028, 0.335, 0.0141], ["N", 0.6672, 0.666, 0.0144], ["N", 0.8337, 0.0014, 0.0156], ["N", 0.667, 0.1667, 0.012], ["N", 0.8367, 0.4993, 0.0145], ["N", 0.002, 0.8326, 0.0136], ["N", 0.0027, 0.3396, 0.0134], ["Ga", 0.1679, 0.6651, 0.057], ["Ga", 0.3355, 0.0011, 0.0566], ["Ga", 0.1676, 0.1673, 0.0564], ["Ga", 0.3349, 0.5001, 0.0554], ["Ga", 0.5002, 0.8332, 0.0562], ["Ga", 0.5009, 0.3347, 0.056], ["Ga", 0.6655, 0.6661, 0.0562], ["Ga", 0.8325, 0.9998, 0.057], ["Ga", 0.6665, 0.1667, 0.0557], ["Ga", 0.834, 0.4994, 0.0564], ["Ga", 0.9991, 0.8333, 0.057], ["Ga", 0.0006, 0.3348, 0.056], ["N", 0.0, 0.5, 0.0701], ["N", 0.1667, 0.8333, 0.0701], ["N", 0.0, 0.0, 0.0701], ["N", 0.1667, 0.3333, 0.0701], ["N", 0.3333, 0.6667, 0.0701], ["N", 0.3333, 0.1667, 0.0701], ["N", 0.5, 0.5, 0.0701], ["N", 0.6667, 0.8333, 0.0701], ["N", 0.5, 0.0, 0.0701], ["N", 0.6667, 0.3333, 0.0701], ["N", 0.8333, 0.6667, 0.0701], ["N", 0.8333, 0.1667, 0.0701], ["Ga", 0.0, 0.5, 0.1125], ["Ga", 0.1667, 0.8333, 0.1125], ["Ga", 0.0, 0.0, 0.1125], ["Ga", 0.1667, 0.3333, 0.1125], ["Ga", 0.3333, 0.6667, 0.1125], ["Ga", 0.3333, 0.1667, 0.1125], ["Ga", 0.5, 0.5, 0.1125], ["Ga", 0.6667, 0.8333, 0.1125], ["Ga", 0.5, 0.0, 0.1125], ["Ga", 0.6667, 0.3333, 0.1125], ["Ga", 0.8333, 0.6667, 0.1125], ["Ga", 0.8333, 0.1667, 0.1125], ["N", 0.1667, 0.6667, 0.1264], ["N", 0.3333, 1.0, 0.1264], ["N", 0.1667, 0.1667, 0.1264], ["N", 0.3333, 0.5, 0.1264], ["N", 0.5, 0.8333, 0.1264], ["N", 0.5, 0.3333, 0.1264], ["N", 0.6667, 0.6667, 0.1264], ["N", 0.8333, 1.0, 0.1264], ["N", 0.6667, 0.1667, 0.1264], ["N", 0.8333, 0.5, 0.1264], ["N", 0.0, 0.8333, 0.1264], ["N", 1.0, 0.3333, 0.1264], ["Ga", 0.1667, 0.6667, 0.1688], ["Ga", 0.3333, 1.0, 0.1688], ["Ga", 0.1667, 0.1667, 0.1688], ["Ga", 0.3333, 0.5, 0.1688], ["Ga", 0.5, 0.8333, 0.1688], ["Ga", 0.5, 0.3333, 0.1688], ["Ga", 0.6667, 0.6667, 0.1688], ["Ga", 0.8333, 1.0, 0.1688], ["Ga", 0.6667, 0.1667, 0.1688], ["Ga", 0.8333, 0.5, 0.1688], ["Ga", 0.0, 0.8333, 0.1688], ["Ga", 1.0, 0.3333, 0.1688], ["N", 0.0, 0.5, 0.1827], ["N", 0.1667, 0.8333, 0.1827], ["N", 0.0, 0.0, 0.1827], ["N", 0.1667, 0.3333, 0.1827], ["N", 0.3333, 0.6667, 0.1827], ["N", 0.3333, 0.1667, 0.1827], ["N", 0.5, 0.5, 0.1827], ["N", 0.6667, 0.8333, 0.1827], ["N", 0.5, 0.0, 0.1827], ["N", 0.6667, 0.3333, 0.1827], ["N", 0.8333, 0.6667, 0.1827], ["N", 0.8333, 0.1667, 0.1827], ["Ga", 0.0, 0.5, 0.225], ["Ga", 0.1667, 0.8333, 0.225], ["Ga", 0.0, 0.0, 0.225], ["Ga", 0.1667, 0.3333, 0.225], ["Ga", 0.3333, 0.6667, 0.225], ["Ga", 0.3333, 0.1667, 0.225], ["Ga", 0.5, 0.5, 0.225], ["Ga", 0.6667, 0.8333, 0.225], ["Ga", 0.5, 0.0, 0.225], ["Ga", 0.6667, 0.3333, 0.225], ["Ga", 0.8333, 0.6667, 0.225], ["Ga", 0.8333, 0.1667, 0.225], ["N", 0.1667, 0.6667, 0.2389], ["N", 0.3333, 1.0, 0.2389], ["N", 0.1667, 0.1667, 0.2389], ["N", 0.3333, 0.5, 0.2389], ["N", 0.5, 0.8333, 0.2389], ["N", 0.5, 0.3333, 0.2389], ["N", 0.6667, 0.6667, 0.2389], ["N", 0.8333, 1.0, 0.2389], ["N", 0.6667, 0.1667, 0.2389], ["N", 0.8333, 0.5, 0.2389], ["N", 0.0, 0.8333, 0.2389], ["N", 1.0, 0.3333, 0.2389], ["H", 0.3333, 1.0, 0.261], ["H", 0.1667, 0.1667, 0.261], ["H", 0.3333, 0.5, 0.261], ["H", 0.5, 0.8333, 0.261], ["H", 0.6667, 0.6667, 0.261], ["H", 0.6667, 0.1667, 0.261], ["H", 0.8333, 0.5, 0.261], ["H", 0.0, 0.8333, 0.261], ["H", 1.0, 0.3333, 0.261], ["Si", 0.0173, 0.662, 0.6585], ["N", 0.446, 0.9184, 0.6901], ["O", 0.1509, 0.3536, 0.8892], ["O", 0.3635, 0.663, 0.7082], ["Y", 0.576, 0.8446, 0.7193], ["O", 0.8249, 0.0197, 0.8254], ["O", 0.4296, 0.0977, 0.9132], ["O", 0.6877, 0.3649, 0.9593], ["O", 0.0209, 0.7491, 0.8838], ["O", 0.932, 0.2952, 0.8543], ["Y", 0.7193, 0.2122, 0.9307], ["Si", 0.1185, 0.0476, 0.6699], ["N", 0.4017, 0.8359, 0.7515], ["N", 0.1531, 0.4156, 0.7872], ["Si", 0.5085, 0.1254, 0.882], ["O", 0.5754, 0.2898, 0.8723], ["Si", 0.0149, 0.3648, 0.6576], ["O", 0.8714, 0.3901, 0.7136], ["Si", 0.3545, 0.8405, 0.6599], ["O", 0.8989, 0.848, 0.9092], ["O", 0.3586, 0.6971, 0.6476], ["O", 0.4548, 0.5354, 0.7821], ["O", 0.0953, 0.0348, 0.8724], ["Si", 0.6177, 0.6614, 0.783], ["O", 0.0719, 0.0526, 0.7776], ["Si", 0.6792, 0.5055, 0.9468], ["N", 0.856, 0.7954, 0.8483], ["O", 0.3721, 0.4199, 0.7138], ["O", 0.6374, 0.7382, 0.7512], ["O", 0.655, 0.8306, 0.9614], ["Si", 0.5517, 0.3639, 0.6721], ["O", 0.6633, 0.4304, 0.7023], ["Si", 0.9708, 0.8692, 0.8759], ["O", 0.4611, 0.9756, 0.6392], ["Y", 0.7316, 0.1457, 0.8402], ["Si", 0.0559, 0.6575, 0.8595], ["O", 0.9651, 0.771, 0.7405], ["O", 0.2888, 0.1682, 0.7391], ["N", 0.3088, 0.0096, 0.777], ["Si", 0.0148, 0.3897, 0.7234], ["N", 0.1658, 0.7791, 0.8371], ["N", 0.9578, 0.9839, 0.6544], ["O", 0.6883, 0.3445, 0.7564], ["Si", 0.0103, 0.978, 0.9305], ["O", 0.3064, 0.2686, 0.7939], ["O", 0.6642, 0.3144, 0.8139], ["Si", 0.3919, 0.4539, 0.8576], ["O", 0.2949, 0.2803, 0.863], ["O", 0.3142, 0.4799, 0.8307], ["N", 0.181, 0.7923, 0.65], ["Si", 0.31, 0.2586, 0.7097], ["O", 0.2833, 0.2281, 0.9153], ["Si", 0.7956, 0.9136, 0.6716], ["O", 0.0863, 0.552, 0.8789], ["O", 0.7864, 0.202, 0.7909], ["Si", 0.3407, 0.8644, 0.8427], ["O", 0.8139, 0.6465, 0.9621], ["Y", 0.9624, 0.6952, 0.8016], ["Y", 0.9911, 0.6926, 0.9314], ["Si", 0.0154, 0.3791, 0.8829], ["O", 0.1728, 0.7069, 0.7829], ["O", 0.5167, 0.8121, 0.9132], ["O", 0.4139, 0.8719, 0.8106], ["O", 0.8884, 0.6613, 0.6431], ["Y", 0.345, 0.4694, 0.9301], ["O", 0.6424, 0.8424, 0.8629], ["Si", 0.0026, 0.1787, 0.9482], ["O", 0.7455, 0.5278, 0.9142], ["O", 0.3722, 0.1641, 0.9624], ["N", 0.9316, 0.4869, 0.7852], ["O", 0.9756, 0.6588, 0.6924], ["Si", 0.5186, 0.8257, 0.948], ["O", 0.0773, 0.3964, 0.6902], ["Si", 0.1588, 0.1973, 0.8891], ["O", 0.2295, 0.0792, 0.644], ["Y", 0.4487, 0.2357, 0.8295], ["O", 0.4229, 0.2293, 0.691], ["O", 0.7387, 0.618, 0.7798], ["O", 0.1719, 0.1924, 0.6889], ["Y", 0.7151, 0.5244, 0.867], ["O", 0.8702, 0.2303, 0.647], ["O", 0.6182, 0.1711, 0.713], ["Si", 0.7114, 0.3315, 0.7223], ["O", 0.523, 0.9726, 0.9582], ["Si", 0.097, 0.5285, 0.7768], ["O", 0.6467, 0.1112, 0.8882], ["O", 0.6272, 0.298, 0.651], ["Si", 0.235, 0.1132, 0.7734], ["N", 0.4975, 0.4616, 0.6542], ["O", 0.0398, 0.5868, 0.9622], ["O", 0.8647, 0.1883, 0.9602], ["Si", 0.2734, 0.7004, 0.7307], ["O", 0.6785, 0.8808, 0.6462], ["N", 0.13, 0.5441, 0.7396], ["Y", 0.9748, 0.1834, 0.7847], ["O", 0.3742, 0.6796, 0.9587], ["O", 0.9044, 0.5669, 0.8432], ["Si", 0.3028, 0.1011, 0.9317], ["Si", 0.7721, 0.3418, 0.7872], ["O", 0.2057, 0.7989, 0.7193], ["O", 0.7427, 0.7786, 0.6936], ["Si", 0.0609, 0.7956, 0.713], ["Si", 0.3261, 0.8628, 0.7818], ["O", 0.529, 0.4622, 0.8414], ["O", 0.7608, 0.0134, 0.6929], ["N", 0.4448, 0.5713, 0.8851], ["N", 0.976, 0.0239, 0.963], ["N", 0.0177, 0.125, 0.9143], ["Y", 0.3341, 0.5074, 0.6754], ["O", 0.9136, 0.3404, 0.9106], ["O", 0.0024, 0.5044, 0.6474], ["N", 0.1478, 0.9469, 0.9328], ["O", 0.9774, 0.2524, 0.7407], ["N", 0.425, 0.0384, 0.852], ["Si", 0.7513, 0.858, 0.8367], ["Si", 0.4962, 0.7458, 0.8808], ["Y", 0.3927, 0.0253, 0.7251], ["O", 0.1534, 0.3758, 0.6427], ["O", 0.3823, 0.7742, 0.8645], ["O", 0.6496, 0.7621, 0.8102], ["N", 0.5247, 0.4926, 0.9554], ["Y", 0.6416, 0.0957, 0.6694], ["Si", 0.3055, 0.4295, 0.7974], ["O", 0.1183, 0.9435, 0.6959], ["Y", 0.7489, 0.646, 0.7285], ["O", 0.1463, 0.3226, 0.9595]]}, "structure_after_r2scan": {"lattice_angstrom": [[9.567, 5.524, 0.0], [-9.567, 5.524, 0.0], [0.0, 0.0, 46.162]], "sites_fractional": [["Ga", 0.9966, 0.5011, 0.6034], ["Ga", 0.1684, 0.8348, 0.6097], ["Ga", 0.9916, 0.996, 0.6125], ["Ga", 0.1675, 0.3366, 0.6043], ["Ga", 0.3345, 0.6671, 0.6073], ["Ga", 0.316, 0.1538, 0.6091], ["Ga", 0.5019, 0.4915, 0.6134], ["Ga", 0.6648, 0.8345, 0.6078], ["Ga", 0.4929, 0.9945, 0.6013], ["Ga", 0.6566, 0.326, 0.6097], ["Ga", 0.8363, 0.6669, 0.6065], ["Ga", 0.8376, 0.1701, 0.6063], ["N", 0.1665, 0.6658, 0.5931], ["N", 0.3254, 0.9978, 0.5921], ["N", 0.1563, 0.164, 0.5944], ["N", 0.341, 0.5021, 0.595], ["N", 0.4995, 0.8288, 0.5918], ["N", 0.4902, 0.3228, 0.5956], ["N", 0.6651, 0.6636, 0.5962], ["N", 0.8331, 0.0017, 0.5941], ["N", 0.6669, 0.1662, 0.5947], ["N", 0.8235, 0.4911, 0.5936], ["N", 0.0028, 0.8379, 0.5946], ["N", 0.999, 0.3358, 0.5919], ["Ga", 0.1678, 0.668, 0.5512], ["Ga", 0.3303, 0.9997, 0.5508], ["Ga", 0.1646, 0.1648, 0.5521], ["Ga", 0.3363, 0.5014, 0.5522], ["Ga", 0.5004, 0.8316, 0.5505], ["Ga", 0.498, 0.3319, 0.5528], ["Ga", 0.6655, 0.6655, 0.5528], ["Ga", 0.8344, 1.0, 0.552], ["Ga", 0.6679, 0.1683, 0.5515], ["Ga", 0.8309, 0.4985, 0.5512], ["Ga", 0.0016, 0.8355, 0.5524], ["Ga", 0.9999, 0.3334, 0.5502], ["N", 0.0, 0.5, 0.5377], ["N", 0.1667, 0.8333, 0.5377], ["N", 0.0, 0.0, 0.5377], ["N", 0.1667, 0.3333, 0.5377], ["N", 0.3333, 0.6667, 0.5377], ["N", 0.3333, 0.1667, 0.5377], ["N", 0.5, 0.5, 0.5377], ["N", 0.6667, 0.8333, 0.5377], ["N", 0.5, 0.0, 0.5377], ["N", 0.6667, 0.3333, 0.5377], ["N", 0.8333, 0.6667, 0.5377], ["N", 0.8333, 0.1667, 0.5377], ["Ga", 0.0, 0.5, 0.4953], ["Ga", 0.1667, 0.8333, 0.4953], ["Ga", 0.0, 0.0, 0.4953], ["Ga", 0.1667, 0.3333, 0.4953], ["Ga", 0.3333, 0.6667, 0.4953], ["Ga", 0.3333, 0.1667, 0.4953], ["Ga", 0.5, 0.5, 0.4953], ["Ga", 0.6667, 0.8333, 0.4953], ["Ga", 0.5, 0.0, 0.4953], ["Ga", 0.6667, 0.3333, 0.4953], ["Ga", 0.8333, 0.6667, 0.4953], ["Ga", 0.8333, 0.1667, 0.4953], ["N", 0.1667, 0.6667, 0.4814], ["N", 0.3333, 1.0, 0.4814], ["N", 0.1667, 0.1667, 0.4814], ["N", 0.3333, 0.5, 0.4814], ["N", 0.5, 0.8333, 0.4814], ["N", 0.5, 0.3333, 0.4814], ["N", 0.6667, 0.6667, 0.4814], ["N", 0.8333, 1.0, 0.4814], ["N", 0.6667, 0.1667, 0.4814], ["N", 0.8333, 0.5, 0.4814], ["N", 0.0, 0.8333, 0.4814], ["N", 1.0, 0.3333, 0.4814], ["Ga", 0.1667, 0.6667, 0.439], ["Ga", 0.3333, 1.0, 0.439], ["Ga", 0.1667, 0.1667, 0.439], ["Ga", 0.3333, 0.5, 0.439], ["Ga", 0.5, 0.8333, 0.439], ["Ga", 0.5, 0.3333, 0.439], ["Ga", 0.6667, 0.6667, 0.439], ["Ga", 0.8333, 1.0, 0.439], ["Ga", 0.6667, 0.1667, 0.439], ["Ga", 0.8333, 0.5, 0.439], ["Ga", 0.0, 0.8333, 0.439], ["Ga", 1.0, 0.3333, 0.439], ["N", 0.0, 0.5, 0.4252], ["N", 0.1667, 0.8333, 0.4252], ["N", 0.0, 0.0, 0.4252], ["N", 0.1667, 0.3333, 0.4252], ["N", 0.3333, 0.6667, 0.4252], ["N", 0.3333, 0.1667, 0.4252], ["N", 0.5, 0.5, 0.4252], ["N", 0.6667, 0.8333, 0.4252], ["N", 0.5, 0.0, 0.4252], ["N", 0.6667, 0.3333, 0.4252], ["N", 0.8333, 0.6667, 0.4252], ["N", 0.8333, 0.1667, 0.4252], ["Ga", 0.0, 0.5, 0.3828], ["Ga", 0.1667, 0.8333, 0.3828], ["Ga", 0.0, 0.0, 0.3828], ["Ga", 0.1667, 0.3333, 0.3828], ["Ga", 0.3333, 0.6667, 0.3828], ["Ga", 0.3333, 0.1667, 0.3828], ["Ga", 0.5, 0.5, 0.3828], ["Ga", 0.6667, 0.8333, 0.3828], ["Ga", 0.5, 0.0, 0.3828], ["Ga", 0.6667, 0.3333, 0.3828], ["Ga", 0.8333, 0.6667, 0.3828], ["Ga", 0.8333, 0.1667, 0.3828], ["N", 0.1667, 0.6667, 0.3689], ["N", 0.3333, 1.0, 0.3689], ["N", 0.1667, 0.1667, 0.3689], ["N", 0.3333, 0.5, 0.3689], ["N", 0.5, 0.8333, 0.3689], ["N", 0.5, 0.3333, 0.3689], ["N", 0.6667, 0.6667, 0.3689], ["N", 0.8333, 1.0, 0.3689], ["N", 0.6667, 0.1667, 0.3689], ["N", 0.8333, 0.5, 0.3689], ["N", 0.0, 0.8333, 0.3689], ["N", 1.0, 0.3333, 0.3689], ["H", 0.3333, 1.0, 0.3468], ["H", 0.1667, 0.1667, 0.3468], ["H", 0.3333, 0.5, 0.3468], ["H", 0.5, 0.8333, 0.3468], ["H", 0.6667, 0.6667, 0.3468], ["H", 0.6667, 0.1667, 0.3468], ["H", 0.8333, 0.5, 0.3468], ["H", 0.0, 0.8333, 0.3468], ["H", 1.0, 0.3333, 0.3468], ["Ga", 0.0116, 0.5217, 0.0001], ["Ga", 0.1594, 0.816, 0.9993], ["Ga", 0.0007, 0.004, 0.0011], ["Ga", 0.1679, 0.3364, 0.0007], ["Ga", 0.3427, 0.6697, 0.0002], ["Ga", 0.3347, 0.1661, 0.0002], ["Ga", 0.505, 0.5004, 0.9965], ["Ga", 0.6722, 0.8369, 0.0006], ["Ga", 0.5005, 0.997, 0.9986], ["Ga", 0.6685, 0.3391, 0.0], ["Ga", 0.8331, 0.6689, 0.0016], ["Ga", 0.8363, 0.1703, 0.0013], ["N", 0.1814, 0.6683, 0.0167], ["N", 0.3295, 0.9919, 0.0117], ["N", 0.1706, 0.1711, 0.0143], ["N", 0.3387, 0.5002, 0.0124], ["N", 0.5044, 0.8363, 0.0147], ["N", 0.502, 0.3345, 0.014], ["N", 0.6664, 0.6674, 0.0142], ["N", 0.8336, 0.0044, 0.0156], ["N", 0.6659, 0.1689, 0.0121], ["N", 0.8372, 0.5029, 0.0142], ["N", 0.0025, 0.8355, 0.0134], ["N", 0.0027, 0.3437, 0.0132], ["Ga", 0.1689, 0.6669, 0.0575], ["Ga", 0.3326, 0.9981, 0.0551], ["Ga", 0.1676, 0.1675, 0.0563], ["Ga", 0.3349, 0.5004, 0.0554], ["Ga", 0.5003, 0.8337, 0.0562], ["Ga", 0.5003, 0.3344, 0.0558], ["Ga", 0.6656, 0.6663, 0.056], ["Ga", 0.8326, 0.9999, 0.0569], ["Ga", 0.666, 0.1667, 0.0556], ["Ga", 0.8338, 0.5, 0.0564], ["Ga", 0.0006, 0.8338, 0.0561], ["Ga", 0.0008, 0.3355, 0.0559], ["N", 0.0, 0.5, 0.0701], ["N", 0.1667, 0.8333, 0.0701], ["N", 0.0, 0.0, 0.0701], ["N", 0.1667, 0.3333, 0.0701], ["N", 0.3333, 0.6667, 0.0701], ["N", 0.3333, 0.1667, 0.0701], ["N", 0.5, 0.5, 0.0701], ["N", 0.6667, 0.8333, 0.0701], ["N", 0.5, 0.0, 0.0701], ["N", 0.6667, 0.3333, 0.0701], ["N", 0.8333, 0.6667, 0.0701], ["N", 0.8333, 0.1667, 0.0701], ["Ga", 0.0, 0.5, 0.1125], ["Ga", 0.1667, 0.8333, 0.1125], ["Ga", 0.0, 0.0, 0.1125], ["Ga", 0.1667, 0.3333, 0.1125], ["Ga", 0.3333, 0.6667, 0.1125], ["Ga", 0.3333, 0.1667, 0.1125], ["Ga", 0.5, 0.5, 0.1125], ["Ga", 0.6667, 0.8333, 0.1125], ["Ga", 0.5, 0.0, 0.1125], ["Ga", 0.6667, 0.3333, 0.1125], ["Ga", 0.8333, 0.6667, 0.1125], ["Ga", 0.8333, 0.1667, 0.1125], ["N", 0.1667, 0.6667, 0.1264], ["N", 0.3333, 1.0, 0.1264], ["N", 0.1667, 0.1667, 0.1264], ["N", 0.3333, 0.5, 0.1264], ["N", 0.5, 0.8333, 0.1264], ["N", 0.5, 0.3333, 0.1264], ["N", 0.6667, 0.6667, 0.1264], ["N", 0.8333, 1.0, 0.1264], ["N", 0.6667, 0.1667, 0.1264], ["N", 0.8333, 0.5, 0.1264], ["N", 0.0, 0.8333, 0.1264], ["N", 1.0, 0.3333, 0.1264], ["Ga", 0.1667, 0.6667, 0.1688], ["Ga", 0.3333, 1.0, 0.1688], ["Ga", 0.1667, 0.1667, 0.1688], ["Ga", 0.3333, 0.5, 0.1688], ["Ga", 0.5, 0.8333, 0.1688], ["Ga", 0.5, 0.3333, 0.1688], ["Ga", 0.6667, 0.6667, 0.1688], ["Ga", 0.8333, 1.0, 0.1688], ["Ga", 0.6667, 0.1667, 0.1688], ["Ga", 0.8333, 0.5, 0.1688], ["Ga", 0.0, 0.8333, 0.1688], ["Ga", 1.0, 0.3333, 0.1688], ["N", 0.0, 0.5, 0.1827], ["N", 0.1667, 0.8333, 0.1827], ["N", 0.0, 0.0, 0.1827], ["N", 0.1667, 0.3333, 0.1827], ["N", 0.3333, 0.6667, 0.1827], ["N", 0.3333, 0.1667, 0.1827], ["N", 0.5, 0.5, 0.1827], ["N", 0.6667, 0.8333, 0.1827], ["N", 0.5, 0.0, 0.1827], ["N", 0.6667, 0.3333, 0.1827], ["N", 0.8333, 0.6667, 0.1827], ["N", 0.8333, 0.1667, 0.1827], ["Ga", 0.0, 0.5, 0.225], ["Ga", 0.1667, 0.8333, 0.225], ["Ga", 0.0, 0.0, 0.225], ["Ga", 0.1667, 0.3333, 0.225], ["Ga", 0.3333, 0.6667, 0.225], ["Ga", 0.3333, 0.1667, 0.225], ["Ga", 0.5, 0.5, 0.225], ["Ga", 0.6667, 0.8333, 0.225], ["Ga", 0.5, 0.0, 0.225], ["Ga", 0.6667, 0.3333, 0.225], ["Ga", 0.8333, 0.6667, 0.225], ["Ga", 0.8333, 0.1667, 0.225], ["N", 0.1667, 0.6667, 0.2389], ["N", 0.3333, 1.0, 0.2389], ["N", 0.1667, 0.1667, 0.2389], ["N", 0.3333, 0.5, 0.2389], ["N", 0.5, 0.8333, 0.2389], ["N", 0.5, 0.3333, 0.2389], ["N", 0.6667, 0.6667, 0.2389], ["N", 0.8333, 1.0, 0.2389], ["N", 0.6667, 0.1667, 0.2389], ["N", 0.8333, 0.5, 0.2389], ["N", 0.0, 0.8333, 0.2389], ["N", 1.0, 0.3333, 0.2389], ["H", 0.3333, 1.0, 0.261], ["H", 0.1667, 0.1667, 0.261], ["H", 0.3333, 0.5, 0.261], ["H", 0.5, 0.8333, 0.261], ["H", 0.6667, 0.6667, 0.261], ["H", 0.6667, 0.1667, 0.261], ["H", 0.8333, 0.5, 0.261], ["H", 0.0, 0.8333, 0.261], ["H", 1.0, 0.3333, 0.261], ["Si", 0.0156, 0.6591, 0.6586], ["N", 0.443, 0.9151, 0.6906], ["O", 0.1404, 0.366, 0.8891], ["O", 0.361, 0.6598, 0.7089], ["Y", 0.5724, 0.8445, 0.7203], ["O", 0.8157, 0.0214, 0.8235], ["O", 0.4251, 0.1079, 0.9133], ["O", 0.686, 0.3704, 0.9591], ["O", 0.0119, 0.7636, 0.8827], ["O", 0.915, 0.3019, 0.8562], ["Y", 0.7099, 0.2126, 0.9309], ["Si", 0.1153, 0.0435, 0.6703], ["N", 0.397, 0.832, 0.7523], ["N", 0.1419, 0.4069, 0.7872], ["Si", 0.5019, 0.1347, 0.8818], ["O", 0.5663, 0.2985, 0.8723], ["Si", 0.013, 0.3617, 0.6577], ["O", 0.8658, 0.3844, 0.7134], ["Si", 0.3525, 0.8375, 0.6602], ["O", 0.8924, 0.8592, 0.9101], ["O", 0.3568, 0.6941, 0.6479], ["O", 0.4474, 0.528, 0.7814], ["O", 0.0804, 0.0469, 0.8718], ["Si", 0.6085, 0.6571, 0.7833], ["O", 0.064, 0.045, 0.7771], ["Si", 0.6755, 0.5104, 0.9464], ["N", 0.8362, 0.8005, 0.8502], ["O", 0.3715, 0.4168, 0.714], ["O", 0.6303, 0.7337, 0.7513], ["O", 0.6547, 0.8354, 0.9614], ["Si", 0.5481, 0.3605, 0.6722], ["O", 0.6589, 0.4263, 0.7021], ["Si", 0.9579, 0.881, 0.8759], ["O", 0.4602, 0.9726, 0.6396], ["Y", 0.7215, 0.1461, 0.8398], ["Si", 0.0452, 0.6686, 0.859], ["O", 0.9597, 0.7629, 0.7407], ["O", 0.2854, 0.1651, 0.7393], ["N", 0.2995, 0.0026, 0.7768], ["Si", 0.0099, 0.3852, 0.7234], ["N", 0.1581, 0.7861, 0.8363], ["N", 0.9548, 0.9804, 0.6548], ["O", 0.6849, 0.3494, 0.7561], ["Si", 0.0068, 0.9926, 0.9303], ["O", 0.2966, 0.2636, 0.794], ["O", 0.6587, 0.3128, 0.8137], ["Si", 0.3863, 0.4639, 0.8565], ["O", 0.2852, 0.2918, 0.8626], ["O", 0.3104, 0.4891, 0.8293], ["N", 0.1792, 0.7895, 0.6502], ["Si", 0.3076, 0.255, 0.7099], ["O", 0.2771, 0.2393, 0.9145], ["Si", 0.7919, 0.9089, 0.6721], ["O", 0.0689, 0.5628, 0.88], ["O", 0.7799, 0.2017, 0.7898], ["Si", 0.332, 0.8714, 0.843], ["O", 0.8106, 0.6491, 0.9618], ["Y", 0.9618, 0.6979, 0.7995], ["Y", 0.9866, 0.7115, 0.9301], ["Si", 0.0032, 0.3898, 0.8839], ["O", 0.1701, 0.7013, 0.7834], ["O", 0.5158, 0.8181, 0.9133], ["O", 0.4089, 0.8744, 0.8117], ["O", 0.8869, 0.6589, 0.6433], ["Y", 0.3458, 0.479, 0.9297], ["O", 0.6262, 0.8591, 0.8607], ["Si", 0.0001, 0.1917, 0.9485], ["O", 0.7406, 0.5364, 0.9137], ["O", 0.3638, 0.1739, 0.9619], ["N", 0.9264, 0.4871, 0.7853], ["O", 0.9738, 0.6528, 0.6924], ["Si", 0.5182, 0.8305, 0.948], ["O", 0.0742, 0.3938, 0.6903], ["Si", 0.1502, 0.2108, 0.8886], ["O", 0.2264, 0.075, 0.6443], ["Y", 0.445, 0.2431, 0.8294], ["O", 0.4196, 0.2256, 0.691], ["O", 0.733, 0.6185, 0.7805], ["O", 0.1689, 0.1883, 0.6893], ["Y", 0.7078, 0.536, 0.8666], ["O", 0.8678, 0.2273, 0.6472], ["O", 0.6124, 0.1659, 0.7141], ["Si", 0.7064, 0.3279, 0.7224], ["O", 0.5226, 0.977, 0.9584], ["Si", 0.0904, 0.5236, 0.7771], ["O", 0.6403, 0.1206, 0.888], ["O", 0.6239, 0.2948, 0.651], ["Si", 0.2277, 0.1079, 0.7735], ["N", 0.4933, 0.4576, 0.6542], ["O", 0.0682, 0.6689, 0.9694], ["O", 0.8607, 0.1974, 0.9607], ["Si", 0.2693, 0.6957, 0.7314], ["O", 0.6759, 0.8766, 0.6464], ["N", 0.1251, 0.5387, 0.7399], ["Y", 0.9654, 0.1759, 0.7841], ["O", 0.3744, 0.6847, 0.9593], ["O", 0.8953, 0.5789, 0.8421], ["Si", 0.2969, 0.1123, 0.9309], ["Si", 0.7669, 0.3422, 0.7869], ["O", 0.2014, 0.7935, 0.7196], ["O", 0.7403, 0.7742, 0.694], ["Si", 0.0564, 0.7894, 0.7132], ["Si", 0.3211, 0.8586, 0.7825], ["O", 0.5226, 0.4685, 0.8406], ["O", 0.7568, 0.0094, 0.693], ["N", 0.4413, 0.5821, 0.8839], ["N", 0.9797, 0.0393, 0.9633], ["N", 0.0114, 0.1383, 0.9145], ["Y", 0.3308, 0.5042, 0.6761], ["O", 0.9082, 0.3557, 0.9128], ["O", 0.0009, 0.5015, 0.6472], ["N", 0.1423, 0.9589, 0.9314], ["O", 0.9701, 0.2453, 0.74], ["N", 0.417, 0.0458, 0.852], ["Si", 0.7362, 0.8616, 0.836], ["Si", 0.4872, 0.7553, 0.8803], ["Y", 0.3846, 0.0203, 0.7257], ["O", 0.1514, 0.3725, 0.6429], ["O", 0.3666, 0.7817, 0.8667], ["O", 0.6351, 0.759, 0.8101], ["N", 0.5216, 0.4973, 0.9553], ["Y", 0.6383, 0.0932, 0.6703], ["Si", 0.2965, 0.4256, 0.7968], ["O", 0.1146, 0.9387, 0.6964], ["Y", 0.7419, 0.6401, 0.7295], ["O", 0.1445, 0.3364, 0.9596]]}, "definitions": "The barrier for holes is the channel's valence edge less the insulator's, and that for electrons is the insulator's conduction edge less the channel's. By our own rule, the glass's valence edge passes over one filled level for every 20 anions, which in oxides usually puts it 0.2 to 0.7 eV under the highest, and with nitrogen can put it further. Its conduction edge passes over up to as many empty levels that are spread over fewer than ten atoms.", "run_times": ["r²SCAN and HSE06 on the channel's crystal (4 atoms): 11 s on 16 vCPUs (Intel Xeon).", "melt, quench and vibrations of the glass with PET-MAD, 6 runs (115 atoms): 2,150 to 2,981 s each on 4 vCPUs (AMD EPYC).", "r²SCAN relaxation of the glass in the DFT code, 6 runs (115 atoms): 141 to 360 s each on 16 vCPUs (AMD EPYC, Intel Xeon).", "levels of the glass in the DFT code, once with HSE06 and twice with dielectric-dependent PBE0, 6 runs (115 atoms): 164 to 288 s each on 16 vCPUs (AMD EPYC, Intel Xeon).", "melt and quench of the insulator on the channel with PET-MAD, 10 runs (294 atoms): 1,174 to 3,947 s each on 16 vCPUs (AMD EPYC, Intel Xeon).", "r²SCAN relaxation of the stack in the DFT code, 10 runs (384 atoms): 326 to 745 s each on 16 vCPUs (AMD EPYC, Intel Xeon)."]}